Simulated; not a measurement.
{"formula": "YMg9Pd3", "space_group": "C2/m", "property": "plasma frequency and Fermi velocity", "method": {"name": "r²SCAN", "program": "The DFT code and BoltzTraP2 26.3.1", "known_error": "In our tests on 28 metals, its plasma frequencies missed the measured ones by 13% in the median and were mostly too high, most of all in the magnets Fe and FeSn, at 1.7 and 2.6 times the measured."}, "notes": ["BoltzTraP2 interpolated the bands from 5392 irreducible k-points. The sums over the Fermi surface are at 300 K, without spin–orbit coupling. The plasma frequency is Drude's, unscreened. All electrons are taken to have one mean free path λ, which isn't calculated. Correlations that make electrons heavier are left out."], "structure": {"cell": {"a": 5.599, "b": 13.763, "c": 7.247, "beta": 112.09}, "sites": [["Y", "2a", 0, 0, 0], ["Mg", "2c", 0, 0, 0.5], ["Mg", "8j", 0.0938, 0.3885, 0.2111], ["Mg", "8j", 0.1686, 0.1762, 0.3272], ["Pd", "2d", 0, 0.5, 0.5], ["Pd", "4e", 0.25, 0.25, 0]], "relaxed_in": "r²SCAN", "starting_structure": "a calculated one from the Alexandria database"}, "values": {"plasma_frequency_eV": 3.99, "rms_fermi_velocity_1e5_m_per_s": 5.09, "resistivity_times_mean_free_path_1e-16_ohm_m2": 17.5, "lowest_plasma_frequency_eV": 3.73, "highest_plasma_frequency_eV": 4.35, "resistivity_times_mean_free_path_along_best_axis_1e-16_ohm_m2": 15.7, "resistivity_times_mean_free_path_along_worst_axis_1e-16_ohm_m2": 18.7}, "ground_state": {"method": "r²SCAN", "program": "dft", "energy_above_hull_meV_per_atom": 50, "magnetic_order": "none"}, "notes_on_the_results": {"notes": ["The plasma frequency is 4.35 eV normal to the ab plane, 3.87 along b and 3.73 along a, with a root mean square of 3.99. On their own k-mesh, these sums have 0.47 states per eV and atom at the Fermi level.", "The resistivity times λ is 15.7 × 10⁻¹⁶ Ω m² at 4° from the normal to the ab plane, 18.5 along b and 18.7 at 4° from a, with a harmonic mean of 17.5."]}, "run_times": {"this_property": ["r²SCAN single point with band energies, 13 runs (13 atoms, 192 k-points): from 13 s (bands at 114 k-points) to 50 s (bands at 1,348 k-points) on 16 vCPUs (AMD EPYC), summing to 6.7 min.", "BoltzTraP2, band interpolation and Boltzmann transport, 4 runs (13 atoms): from 5 s (9 bands, 114 irreducible k-points) to 20 s (9 bands, 1,845 irreducible k-points) on 4 vCPUs (AMD EPYC), summing to 37 s.", "BoltzTraP2, band interpolation and Boltzmann transport (13 atoms, 9 bands, 5,392 irreducible k-points): 71 s on 32 vCPUs (AMD EPYC).", "Together these used 2.5 vCPU-hours."]}}